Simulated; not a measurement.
{"formula": "ScNi7", "space_group": "P-6m2", "property": "orbital make-up of the electronic states", "method": {"name": "r²SCAN, with Löwdin's projections of the states", "program": "our DFT code", "known_error": "In our tests on 61 crystals, our DFT code and VASP agreed within 0.05 eV on a centre and 1 point on a share nine times in ten, but another choice of orbitals often changes a share by 10 to 60% of itself, and typically moves a centre by 0.1 eV, or by 0.3 for an early metal's d and 0.7 for a metal's p."}, "notes": ["Our DFT code projects the states on free atoms' orbitals, made orthogonal by Löwdin's method, and our own script averages over energy, so counts and shares are approximate.", "A shell's centre is the mean energy of the middle 80% of its filled states, over all its element's atoms, and its marks are the means around their 10% and 90% points. Its count includes its share of the bonds, so a formally empty shell has one too.", "Energies are from the Fermi level, and states are counted down to −12 eV, or −17 for Sc 3d. A shell may have gaps between its marks, so its centre is a mean and needn't be a level. Weight in a distant band can pull a mark far out, and the centre too.", "Densities of states are of both spins, and are converged to about 5%, except beside narrow peaks and in dips. Those at the Fermi level are averaged over about 0.1 eV, so beside a steep edge they take in its tail.", "The rest of the states lies in shells that aren't named, such as most elements' outer s, or in no orbital, as between the atoms. Most metals' empty p shells aren't projected on, so their neighbours' counts and shares take in part of that weight.", "The d shell of Sc is wide enough to take in part of the neighbours' states, so its weight in the filled states and at the Fermi level can be too high.", "The remaining notes are on the crystal's structure and ground state.", "r²SCAN can give a metal moments that are too large, or that the real one lacks, and can choose the wrong order."], "values": {"filled_shells": {"Sc 3d": {"electrons_per_atom": 2.1, "centre_eV": -2.88, "lower_mark_eV": -4.8, "upper_mark_eV": -0.9}, "Ni 3d": {"electrons_per_atom": 8.8, "centre_eV": -2.16, "lower_mark_eV": -3.9, "upper_mark_eV": -0.7}}, "states_at_the_fermi_level_per_eV_per_atom": 1.31, "mean_states_per_eV_per_atom_in_ranges_from_the_fermi_level": {"−1.5 to 0 eV": 1.8, "−0.3 to 0 eV": 1.11, "0 to 0.3 eV": 1.26, "0 to 1.5 eV": 0.59}, "shares_at_the_fermi_level_percent": {"Ni 3d": 92, "Sc 3d": 2, "the rest": 7}, "states_at_the_fermi_level_per_eV_per_atom_of_its_element": {"Sc 3d": 0.18, "Ni 3d": 1.38}}, "structure": {"cell": {"a": 5.084, "c": 4.102}, "sites": [["Sc", "1a", 0, 0, 0], ["Ni", "1d", "1/3", "2/3", 0.5], ["Ni", "3j", 0.4979, 0.5021, 0], ["Ni", "3k", 0.8226, 0.1774, 0.5]], "relaxed_in": "r²SCAN", "starting_structure": "a calculated one from the Alexandria database"}, "ground_state": {"method": "r²SCAN", "program": "our DFT code", "energy_above_hull_meV_per_atom": 106, "magnetic_order": "ferromagnetic"}, "notes_on_the_results": {"notes": ["Within 1.5 eV of the Fermi level the density of states, per eV and atom and averaged over about 0.1 eV, is highest (3.14) at −1.45 eV. Within 1.5 eV of the Fermi level it is lowest (0.36) at +1.20 eV."]}, "run_times": {"this_property": ["Our DFT code, r²SCAN single point with density of states (8 atoms, 576 k-points, 3,600-point k-mesh for the density of states, spin-polarised): 98 s on 16 vCPUs (Intel Xeon)."]}}